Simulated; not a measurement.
{"formula": "Y12Ni5In", "space_group": "Immm", "property": "Bader charges", "method": {"name": "r²SCAN, with Bader's analysis of the density", "program": "our DFT code", "known_error": "In our tests on over 100 crystals, our DFT code's and VASP's mean charges of an element differed by 0.01 e in the median, and by about 0.3 e at most, in perchlorates, where our DFT code's match a calculation with all the electrons."}, "notes": ["Sites are numbered by element in the order of the structure's list, and are given only where an element's atoms differ by 0.05 e or more.", "A Bader charge is not an oxidation state: in a salt it's usually smaller, and in an alloy it also counts how the atoms share the space.", "Our own script averages the atoms' charges, and gives any maximum of the density on a bond between two like atoms of a non-metal or metalloid to those atoms.", "Electrons between the atoms, as in an electride, count as an atom's unless the density has a maximum there."], "values": {"mean_charges_e": {"Y": 1.08, "Ni": -2.08, "In": -2.52}, "charges_of_unlike_sites_e": {"Y1": 0.78, "Y2": 1.21, "Y3": 1.25, "Ni1": -2.42, "Ni2": -1.97, "Ni3": -2.03}, "mean_basin_volumes_Å3": {"Y": 21.7, "Ni": 28.1, "In": 46.6}}, "structure": {"cell": {"a": 9.41, "b": 9.636, "c": 9.882}, "sites": [["Y", "8l", 0, 0.1909, 0.2093], ["Y", "8m", 0.3057, 0, 0.3239], ["Y", "8n", 0.2976, 0.1827, 0], ["Ni", "2a", 0, 0, 0], ["Ni", "4g", 0, 0.3663, 0], ["Ni", "4j", 0.5, 0, 0.1229], ["In", "2c", 0.5, 0.5, 0]], "relaxed_in": "r²SCAN", "starting_structure": "a calculated one from the Alexandria database"}, "ground_state": {"method": "r²SCAN", "program": "our DFT code", "energy_above_hull_meV_per_atom": 0, "magnetic_order": "none"}, "run_times": {"this_property": ["Our DFT code, r²SCAN single point with Bader charges (18 atoms, 6×6×6 k-mesh): 31 s on 16 vCPUs (AMD EPYC)."]}}